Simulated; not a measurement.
{"formula": "BaYCuTe3", "space_group": "Cmcm", "property": "barrier to an ion's migration", "of": {"ion": "Cu", "charge": 1, "mechanism": "interstitial", "path": "the easiest that leads in all three directions"}, "method": {"name": "r²SCAN+rVV10 in a supercell, on paths from nudged elastic bands in the learned potential PET-MAD", "program": "The DFT code, with UPET 0.3.1 and ASE 3.30 for the paths", "known_error": "For insulators' own interstitials we have compared only four barriers with measurements, and plain r²SCAN was 0.2 to 0.4 eV too low for F in three fluorites, and 0.06 for Ag in AgBr; the highest of those barriers is about 1.0 eV."}, "notes": ["The barrier is the least energy, above the lowest form of one isolated interstitial, at which the hops that were found join into one network in three directions. The energy to make the interstitial, its binding to other defects, and zero-point motion are left out.", "The supercell has 60 atoms and repeats every 11.4 Å, with the crystal's lattice held. The interstitial is made by adding Cu⁺, against a uniform background charge, so no polaron goes with it.", "The potential's own figures, the hops' lengths, the neighbours at the saddle and the size corrections come from structures that the learned potential PET-MAD relaxed and DFT didn't. The potential was trained on r²SCAN, and has no notion of charge.", "Each energy has its own size correction, for the strain between the defect and its periodic copies, which the potential finds in a cell of 240 atoms.", "The search follows a limited number of forms and hops, and can miss a lower path.", "Fixed settings of the search for hops, unless a run says otherwise: BFGS relaxes the defect's forms to 0.015 eV/Å or for 150 steps, whichever comes first. Each hop is first relaxed halfway along, in up to 5 of the roomiest ways past the atoms in between. Only hops that may bear on a barrier, and a few more, get a band, by one of those ways. Another way gets one only if its middle lies below that band's top, so a lower way can be missed. A band starts with 5 to 9 images between its ends, and has springs of 1 eV/Å² and the improved tangent. FIRE moves it to 0.3 eV/Å or for 25 steps, and then, with its top image climbing and looser limits for the others, to 0.04 eV/Å or for 80 steps. A band that passes a resting place is split there. A top image that hasn't settled is then moved on its own, by BFGS. A hop is given up if its ends relax to other places, if over 0.12 eV/Å is left on its top image, or if an atom jumps over 2.2 Å between images. In a larger cell BFGS relaxes each form and saddle to 0.01 eV/Å or for 110 steps, with a saddle kept from moving along its unstable mode, or along its band if none is found. It counts as lost there if its fastest atom's distance to one of its 4 nearest neighbours changes by over 0.3 Å. Any band still running 120 minutes into the search is stopped, and so is any relaxation at 180 minutes.", "Fixed settings of the denser bands in PET-MAD: up to 12 hops that still have no saddle, and may decide the easiest path or the barrier that was asked for, get such bands from two starts, and keep the lower. Those have 7 to 35 images between their ends, whatever number the run has set, and springs of 5 eV/Å². FIRE moves them whole for up to 250 steps, and only then do their top images climb, by BFGS. They are given up 220 minutes into the search, and in this potential the search's other two limits on time are 180 minutes longer than usual.", "Fixed settings of DFT's correction of a hop: it takes up to 10 quasi-Newton steps, which start from the potential's force constants and move no atom over 0.2 Å. They end once the next is predicted to change the energy by under 0.02 eV, or 0.06 after the last that is allowed, and that change is added. A saddle whose first forces reach 0.15 eV/Å (rms) is also tested by a step off it, if any step is left.", "The values leave out spin–orbit coupling.", "The remaining notes are on the crystal's structure and ground state.", "r²SCAN+rVV10 puts Cu's and Ag's filled d levels too high, so such a compound's gap is typically 0.6 to 1.1 eV too narrow, and can close.", "With spin–orbit coupling a gap in r²SCAN+rVV10 is usually too narrow, so it needn't be nearer the real one than the gap without."], "caution": "Some of these results are doubtful; see the notes after them.", "structure": {"cell": {"a": 4.41, "b": 14.79, "c": 11.355}, "sites": [["Ba", "4c", 0, 0.2507, 0.25], ["Y", "4a", 0, 0, 0], ["Cu", "4c", 0, 0.5334, 0.25], ["Te", "4c", 0, 0.9306, 0.25], ["Te", "8f", 0, 0.3625, 0.5613]], "relaxed_in": "r²SCAN+rVV10", "starting_structure": "a measured one from the Crystallography Open Database"}, "values": {"barrier_in_all_three_directions_eV": 1.37, "hops_calculated_in_DFT": [{"between": "form A and form B", "length_Å": 3.04, "saddle_above_the_lowest_form_eV": 1.11}, {"between": "form A and form C", "atoms_move_in_step": false, "atoms_move_by_Å": [3.95, 1.21], "saddle_above_the_lowest_form_eV": 1.37}, {"between": "form B and form B", "length_Å": 3.27, "direction": "along ⟨012⟩", "saddle_above_the_lowest_form_eV": 1.54}], "neighbours_of_the_ion_that_moves_farthest": {"at_the_limiting_saddle": "2 Te at 2.42 Å and 1 Y at 2.71 Å", "nearest_other_atom_there": "Ba at 2.98 Å", "nearest_Te_there_had_they_not_moved": "2.22 to 2.28 Å"}, "size_correction_in_the_barrier_eV": 0.03, "by_the_learned_potential_alone": {"barrier_in_all_three_directions_eV": 1.37, "energies_along_the_limiting_hop_without_size_correction_eV": [0.0, 0.27, 0.95, 1.34, 1.14, 0.88, 0.88, 0.83, 0.73], "limiting_hop_bows_by_Å": 0.7}}, "ground_state": {"method": "r²SCAN+rVV10", "program": "dft", "energy_above_hull_meV_per_atom": 0, "magnetic_order": "none"}, "notes_on_the_results": {"notes": ["As the potential relaxes it, without DFT, the interstitial can rest in several forms. Form A is at (0.50, 0.31, 0.05), with 4 Te at 2.59 to 2.74 Å and 1 Y at 2.99 Å. Form B, which is 0.25 eV higher, is at (0.00, 0.44, 0.12), with 4 Te at 2.52 to 2.84 Å, 2 Y at 2.93 Å and 1 Cu at 2.34 Å. Form C, which is 0.77 eV higher, is a pair of Cu atoms 2.39 Å apart, in place of one on a site of Cu.", "For the lowest interstitial, the limiting saddle and the other saddles, DFT's energy is that of a structure which the potential relaxed and DFT didn't, since DFT's forces on it were already small. The path also needs 2 other kinds of hop, with lower saddles, which this calculation left to the potential.", "On the potential's interstitial and saddle, r²SCAN+rVV10 found forces of 0.03 eV/Å (rms), for which the change from relaxing, under 0.02 eV, was only estimated.", "Of 19 candidate hops, the potential has a finished band for 13. The search dropped 5 of the 19 beforehand, for lying over about 5 eV halfway or for sliding to another resting place. With no correction for the cell's size, it has the limiting hop's top at 1.34 eV. The lowest hops that this calculation left to the potential are one from form A to form A, of 3.08 Å, with its top at 0.76 eV; one from form C to form C, in which 3 atoms move together, by 2.02, 1.31 and 1.21 Å, at 0.83 eV; one from form B to form C, in which 3 atoms move, but not in step, by 3.20, 1.97 and 1.21 Å, at 0.88 eV. Those with no finished band include one from form A to form A, of 4.63 Å along c, whose roughly relaxed middle lies at 1.77 eV.", "The easiest path, which crosses the crystal along a, takes 0.76 eV, by a calculation that rests partly on structures which only the potential relaxed.", "In the supercell the potential has 0.76 eV for the saddle that limits its own easiest path, and on the same structures, with no atom moved, a second potential, PET-OMat, has 0.76 eV."]}, "run_times": {"this_property": ["The learned potential PET-MAD, relaxations and nudged elastic bands for an interstitial's hops, then single points of the smaller cell in PET-OMat (61 atoms, at least 13 paths, minima and saddles relaxed again with 241 atoms): 65 min on 16 vCPUs (AMD EPYC).", "The learned potential PET-MAD, finite-difference Hessian to precondition DFT's steps, 4 runs (61 atoms): 35 to 55 s each on 4 vCPUs (AMD EPYC), summing to 2.7 min.", "r²SCAN+rVV10 single point, 4 runs (61 atoms, 4 k-points, charged cell): 19 to 31 s each on 16 vCPUs, summing to 96 s.", "Together these used 18 vCPU-hours."]}}